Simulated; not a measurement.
{"formula": "Ti4NbTe8", "space_group": "C2/m", "property": "electric field gradients and quadrupole couplings", "method": {"name": "r²SCAN+rVV10", "program": "dft", "known_error": "In our tests on 74 crystals, none a known magnet or with a U, 83 quadrupole couplings lay typically 10% from the measured ones, but small ones can be far off, and in four salts with nearly degenerate d orbitals Fe's Mössbauer splittings were mostly 1.6 to 3 times too large."}, "notes": ["The gradients are for atoms at rest. Vzz is the tensor's principal value of largest size. A coupling is the size of eQVzz/h, for the isotope's tabulated quadrupole moment Q (Stone, IAEA, INDC(NDS)-0833, 2021). A site's number counts its element's sites in the structure's order.", "Spin–orbit coupling is left out, which can move the gradients at and beside Te. In our tests it moved some heavy elements' by next to nothing, and Bi's in Bi₂Se₃ by over half.", "The gradients are those of the magnetic state, whose order, uneven filling of the orbitals or slight distortion can give a site a gradient or an asymmetry that the structure's symmetry forbids. Where it makes a site's atoms differ, the largest is given. An NQR line leaves out the hyperfine field of that order, which would split it.", "The remaining notes are on the crystal's structure and ground state.", "r²SCAN+rVV10 can give a metal moments that are too large, or that the real one lacks, and can choose the wrong order."], "caution": "Some of these results are doubtful; see the notes after them.", "structure": {"cell": {"a": 12.732, "b": 7.895, "c": 9.193, "beta": 132.77}, "sites": [["Ti", "4g", 0, 0.2864, 0], ["Ti", "4i", 0.2532, 0, 0.5184], ["Nb", "2c", 0, 0, 0.5], ["Te", "4i", 0.0334, 0, 0.8379], ["Te", "4i", 0.4495, 0, 0.1775], ["Te", "8j", 0.2081, 0.2564, 0.6731]], "relaxed_in": "r²SCAN+rVV10", "starting_structure": "a calculated one, made by putting other elements into a structure from the Materials Project or the Crystallography Open Database and relaxing it with the learned potential PET-OMat"}, "values": {"sites": {"Ti1": {"Vzz_1e21_V_per_m2": 3.35, "asymmetry": 0.54, "isotope": "49Ti", "quadrupole_coupling_size_MHz": 20.0, "highest_NQR_line_MHz": 4.15}, "Ti2": {"Vzz_1e21_V_per_m2": -4.52, "asymmetry": 0.35, "isotope": "49Ti", "quadrupole_coupling_size_MHz": 27.0, "highest_NQR_line_MHz": 5.71}, "Nb": {"Vzz_1e21_V_per_m2": -5.24, "asymmetry": 0.3, "Vzz_axis": "along a (towards a neighbouring Ti)", "isotope": "93Nb", "quadrupole_coupling_size_MHz": 40.5, "highest_NQR_line_MHz": 6.71}, "Te1": {"Vzz_1e21_V_per_m2": -3.84, "asymmetry": 0.86}, "Te2": {"Vzz_1e21_V_per_m2": 5.31, "asymmetry": 0.8}, "Te3": {"Vzz_1e21_V_per_m2": -2.42, "asymmetry": 0.99}}}, "ground_state": {"method": "r²SCAN+rVV10", "program": "dft", "energy_above_hull_meV_per_atom": 28, "magnetic_order": "ferromagnetic", "kind_of_order_is_decided_in_this_method": false}, "notes_on_the_results": {"notes": ["By Löwdin's projections, Nb's d orbitals hold 4.36 electrons, and dxy + dx²−y² − (dxz + dyz)/2 − dz² is −0.17, with z along the axis of Vzz. These counts move charge from anions to cations, so they compare only between sites with like neighbours, and to about 0.03 electron. A positive imbalance makes Vzz more positive, but uneven p orbitals, which aren't counted, often outweigh it.", "At Ti1, Ti2, Te1, Te2 and Te3, a coarser mesh of k-points may change the gradient by up to a quarter, or by 0.04 × 10²¹ V/m² where it is small.", "Where the asymmetry is near 1, Vzz's sign and axis say little.", "The remaining notes are on the crystal's structure and ground state.", "The magnetic order is undecided, since the lowest states are too close to rank with confidence."]}, "run_times": {"this_property": ["r²SCAN+rVV10 single point with electric field gradients, 2 runs (13 atoms, spin-polarised): 65 s (256 k-points) and 2.4 min (576 k-points) on 16 vCPUs (AMD EPYC).", "r²SCAN+rVV10 single point (13 atoms, 256 k-points, spin-polarised): 81 s on 16 vCPUs (AMD EPYC).", "Together these used 77 vCPU-minutes."]}}